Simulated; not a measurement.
{"step": "CH3C(O)CHC(CH2)O* → CH3CCHC(CH2)O* + O*", "face": "Ni₂Al₃(10-11)", "about": "Part of a network of reactions for the thermal atomic layer deposition of Ni2Al3 on itself. The slab was cut from the crystal at rev-vdW-DF2's lattice (a = 4.023, c = 4.895 Å), and is 8.5 Å thick, with its lowest 56% of atoms held and Al outermost. In rev-vdW-DF2 it had the lowest surface energy of 27 endings of 9 low-index faces that aren't polar, each in its smallest cell, at chemical potentials midway between those of the film's equilibria with its two neighbouring solids. In rev-vdW-DF2's tests of this slab with Cl, CO and an adatom, a finer k-mesh than the energies' moved an energy of adsorption by up to 0.01 eV (0.9%), a wider cell (where the site was the same) by 0.01 eV (0.9%), and more held layers by 0.04 eV (2.9%), where the percentages are of those energies' mean size.", "method": "Plane-wave PAW DFT in our DFT code. rev-vdW-DF2 made the structures and vibrations, from starts that learned potentials proposed, and r²SCAN+rVV10, optB88-vdW and RPBE are single points on those structures. optB88-vdW is close kin to rev-vdW-DF2, so their agreement shows little, and RPBE has no dispersion, so it binds large fragments too weakly. A star marks what is adsorbed. Each fragment is alone in its cell on a clean face, where a film that grows is crowded and rough. Energies are electronic, with no zero-point energy unless they say so. The slab is Al60Ni30, with its lowest 50 atoms held, in a cell of 1.21 nm² by 25 Å, with a dipole correction. Its k-mesh is 2×2 shifted for structures and 3×3 for energies, which are extrapolated from a Gaussian smearing of 0.2 eV. Each energy had a search for lower electronic states. rev-vdW-DF2's also tested for a magnet, and the other methods have spin only where it found one. Wavenumbers are with the slab held still, so by the reduced mass the stretch of a bond to one of its atoms is too low, by up to about half where that atom is much the lighter. Reactants and products are each at their lowest found, and apart, from runs that aren't among those timed here. Atoms count as bonded within 1.22 times the sum of their covalent radii plus 0.1 Å, and hollows of different stacking aren't told apart.", "search": "The learned potential PET-MAD began 18 scans and 40 guesses with the bonds half made, and refined the lowest, which it also tried at 24 other places. Another learned potential climbed from 32 copies of the lowest tops. DFT tried 4 of the lowest paths, and a lower one may exist. Moves between sites and conformers are taken to be faster than the step. One calculator jumped between all these structures, which is the likely cause of any warning on its trajectory's energy.", "known_errors": ["Against 15 barriers of small molecules on Ru, Rh, Ir and NiAl, derived from measurements (three are those of functionals that match molecular beams, one of them RPBE), the mean absolute error was 0.41 eV (46% of the mean size) in rev-vdW-DF2, 0.50 (55%) in r²SCAN+rVV10, 0.35 (39%) in optB88-vdW and 0.16 (18%) in RPBE. On average rev-vdW-DF2 put the 7 from the gas 0.56 eV (77%) too low, the 5 splittings on the surface 0.29 eV (31%) too low and the 3 recombinations 0.28 eV (22%) too high. In rev-vdW-DF2, 29 differences between them of over 0.2 eV (0.87 on average) were 58% off, and 86% had the right sign. So rev-vdW-DF2 missed our pass mark (0.2 eV and 25%, with differences under 50% off and 85% right in sign). RPBE met it. Trends between faces are barely tested. No measured case had a halogen, a precursor or a large ligand, or was on Mo or a silicide.", "A random 162 steps were searched again on PET-MAD alone, about three times as hard and from another seed. In rev-vdW-DF2 its top was over 0.1 eV lower (about 14% of a typical barrier) in 24, and that much higher in 11. Only 10 of the lower ones were converged saddles that lead to the products, and those were at most 0.5 eV lower.", "As a test of the program alone, VASP made r²SCAN+rVV10 single points on the same structures for 1099 steps of smaller fragments without spin. Its barriers differed from our DFT code's by a mean 0.004 eV (0.6% of their mean size), and by at most 0.03."], "outcome": "The top is a saddle that was converged on DFT's forces, with a negative curvature along its mode. DFT relaxations from its two sides gave the structures before and after it. Those could stop at 0.05 eV/Å, so either may be a shelf and no true minimum.", "top_above_the_reactants_eV": {"rev-vdW-DF2": 0.5, "r²SCAN+rVV10": 0.51, "optB88-vdW": 0.44, "RPBE": 0.41, "range": "0.10 eV, 22% of their mean size (0.07 eV without RPBE)"}, "reaction_energy_eV": {"rev-vdW-DF2": -0.78, "r²SCAN+rVV10": -0.82, "optB88-vdW": -0.78, "RPBE": -0.84, "range": "0.06 eV, 7% of their mean size (0.04 eV without RPBE)", "signs": "agree"}, "rates": {"about": "By transition-state theory, at kT/h over the highest in free energy of the top and the two sides, with no tunnelling, diffusion or count of equivalent paths. Where two fragments meet, a constant is per site, and is to be multiplied by both coverages. The adsorbate's atoms vibrate harmonically on a rigid slab, with imaginary modes and those under 50 cm⁻¹ raised to that, which understates the entropy of what is loosely bound.", "°C": [200, 300, 400], "forward": {"rev-vdW-DF2_zero_point_change_to_the_top_eV": -0.05, "rev-vdW-DF2_prefactor_over_the_top_at_300_°C_per_s": "2.1e+13", "log10_rate_constant_per_s": {"rev-vdW-DF2": [8.4, 9.3, 10.0], "r²SCAN+rVV10": [8.3, 9.2, 9.9], "optB88-vdW": [9.1, 9.9, 10.5], "RPBE": [9.4, 10.1, 10.7], "range": [1.1, 0.9, 0.8], "range_without_RPBE": [0.8, 0.7, 0.6]}}, "backward": {"rev-vdW-DF2_zero_point_change_to_the_top_eV": 0.02, "rev-vdW-DF2_prefactor_over_the_top_at_300_°C_per_s": "8.4e+12", "log10_rate_constant_per_s": {"rev-vdW-DF2": [-0.9, 1.5, 3.2], "r²SCAN+rVV10": [-1.5, 1.0, 2.8], "optB88-vdW": [-0.2, 2.1, 3.7], "RPBE": [-0.7, 1.7, 3.4], "range": [1.3, 1.1, 0.9], "range_without_RPBE": [1.3, 1.1, 0.9]}}}, "in_rev-vdW-DF2": {"apart": {"CH3C(O)CHC(CH2)O*": "C to 1 Al (×3); O to 2 Al (×2)", "CH3CCHC(CH2)O*": "C to 1 Al (×2); O to 2 Al; C to 3 Al", "O*": "O to 3 Al"}, "along_the_path": {"before": {"eV_against_the_top_on_the_structures_mesh": -0.5, "parting_C8–O13_Å": 1.51, "bonded": "C to 1 Al (×3); O to 2 Al (×2)"}, "top": {"eV_against_the_top_on_the_structures_mesh": 0.0, "parting_C8–O13_Å": 2.08, "bonded": "C to 1 Al (×3); O to 1 Al; O to 2 Al"}, "after": {"eV_against_the_top_on_the_structures_mesh": -0.82, "parting_C8–O13_Å": 2.84, "bonded": "C to 1 Al (×2); O to 1 Al; O to 3 Al"}}, "at_the_top": {"bonds_to_the_slab_Å": {"C1–Al(s)": [2.15], "O5–Al(s)": [1.84], "C6–Al(s)": [2.43], "C8–Al(s)": [2.03], "O13–Al(s)": [1.8, 1.82]}, "own_bonds_Å": {"C1–C4": 1.42, "C4–O5": 1.32, "C4–C6": 1.45, "C6–C8": 1.43, "C8–C9": 1.49}, "bader_charge_e": -3.37, "bader_charges_e": {"C1": -0.47, "C4": 0.64, "O5": -1.36, "C6": -0.31, "C8": -0.44, "C9": 0.04, "O13": -1.57}, "work_function_eV": {"clean": 3.87, "with_it": 3.62}, "largest_move_of_a_slab_atom_Å": 0.3, "wavenumbers_cm-1": "162i 103 128 157 171 236 255 264 329 362 388 417 487 498 519 601 664 723 770 861 908 935 983 1009 1090 1184 1250 1315 1336 1366 1407 1421 1437 2895 2947 2972 2981 3009 3092", "structure_Å": "C1 0.00 0.00 2.23; H2 0.82 0.56 2.67; H3 -0.05 -1.05 2.52; C4 -1.25 0.67 2.13; O5 -2.32 -0.02 1.79; C6 -1.39 2.11 2.25; H7 -0.74 2.58 3.00; C8 -2.70 2.63 1.99; C9 -3.42 3.35 3.07; H10 -4.29 3.92 2.72; H11 -2.76 4.02 3.65; H12 -3.78 2.57 3.77; O13 -2.48 4.35 0.85; Al(s) 0.28 0.04 0.09; Al(s) -2.61 -0.79 0.15; Al(s) -0.50 2.64 0.04; Al(s) -3.34 2.05 0.16; Al(s) -3.99 4.83 -0.06; Al(s) -1.31 5.38 -0.04"}}, "run_times": ["a search for a fragment's poses with the learned potential PET-MAD (103 atoms): 1,248 s on 16 vCPUs (Intel Xeon).", "a search for a step's saddles with the learned potential PET-MAD (103 atoms): 1,323 s on 16 vCPUs (Intel Xeon).", "rev-vdW-DF2 search for a saddle and its ends in our DFT code, with the learned potential PET-MAD choosing the steps, 2 runs (103 atoms): 816 to 2,022 s each on 16 vCPUs (Intel Xeon).", "rev-vdW-DF2 relaxation of a slab in our DFT code (90 atoms): 31 s on 16 vCPUs (AMD EPYC).", "rev-vdW-DF2 single point on a slab in our DFT code, with a search for lower electronic states, 3 runs (90 to 103 atoms): 43 to 650 s each on 16 vCPUs (AMD EPYC, Intel Xeon).", "r²SCAN+rVV10 single point on a slab in our DFT code, with a search for lower electronic states, 2 runs (90 to 103 atoms): 135 to 184 s each on 16 vCPUs (AMD EPYC).", "optB88-vdW single point on a slab in our DFT code, with a search for lower electronic states, 2 runs (90 to 103 atoms): 32 to 107 s each on 16 vCPUs (AMD EPYC, Intel Xeon).", "RPBE single point on a slab in our DFT code, with a search for lower electronic states, 2 runs (90 to 103 atoms): 42 to 125 s each on 16 vCPUs (AMD EPYC, Intel Xeon).", "searches for saddles and their ends with a learned potential, and not DFT (103 atoms): 12 s on one shared H100.", "rev-vdW-DF2 force constants of an adsorbate by finite differences in our DFT code, 3 runs (103 atoms): 292 to 954 s each on 16 vCPUs (AMD EPYC, Intel Xeon)."]}